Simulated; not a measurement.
{"formula": "CuGaOS", "space_group": "P2_1/c", "property": "Bader charges", "method": {"name": "r²SCAN, with Bader's analysis of the density", "program": "our DFT code", "known_error": "In our tests on over 100 crystals, our DFT code's and VASP's mean charges of an element differed by 0.01 e in the median, and by about 0.3 e at most, in perchlorates, where our DFT code's match a calculation with all the electrons."}, "notes": ["A Bader charge is not an oxidation state: in a salt it's usually smaller, and in an alloy it also counts how the atoms share the space.", "Our own script averages the atoms' charges, and gives any maximum of the density on a bond between two like atoms of a non-metal or metalloid to those atoms.", "The remaining notes are on the crystal's structure and ground state.", "r²SCAN puts Cu's and Ag's filled d levels too high, so such a compound's gap is typically 0.6 to 1.1 eV too narrow, and can close."], "structure": {"cell": {"a": 8.684, "b": 5.255, "c": 5.885, "beta": 86.36}, "sites": [["Cu", "4e", 0.0229, 0.2453, 0.4939], ["Ga", "4e", 0.3911, 0.0846, 0.6726], ["O", "4e", 0.468, 0.1906, 0.3785], ["S", "4e", 0.1461, 0.5138, 0.2384]], "relaxed_in": "r²SCAN", "starting_structure": "a calculated one from the Open Quantum Materials Database"}, "values": {"mean_charges_e": {"Cu": 0.52, "Ga": 1.74, "O": -1.32, "S": -0.95}, "mean_basin_volumes_Å3": {"Cu": 13.4, "Ga": 11.0, "O": 16.8, "S": 25.8}}, "ground_state": {"method": "r²SCAN", "program": "our DFT code", "energy_above_hull_meV_per_atom": 90, "magnetic_order": "none"}, "run_times": {"this_property": ["Our DFT code, r²SCAN single point with Bader charges (16 atoms, 150 k-points): 10 s on 16 vCPUs (AMD EPYC)."]}}